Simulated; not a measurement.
{"formula": "Pb3Ti2O7", "space_group": "I4/mmm", "property": "band gap under pressure", "method": {"name": "r²SCAN, from cells of slightly less and more volume with the shape and atoms relaxed, at 0 K", "program": "dft", "known_error": "In our tests of r²SCAN on nine mostly stiff crystals without moments, the gap's dE/d ln V was on average 1.0 eV from the measured one and its dE/dP 7 meV per GPa, though a soft crystal's error per GPa can be many times that."}, "notes": ["The slopes leave out spin–orbit coupling, which can change them.", "The remaining notes are on the crystal's structure and ground state.", "The gap in r²SCAN is typically 20 to 30% too narrow, by our tests."], "caution": "Some of these results are doubtful; see the notes after them.", "values": {"gap_slope_with_pressure_meV_per_GPa": -18.0, "gap_slope_with_log_volume_eV": 2.59, "least_direct_gap_slope_with_log_volume_eV": 2.02, "hydrostatic_bulk_modulus_GPa": 144}, "structure": {"cell": {"a": 3.923, "c": 20.747}, "sites": [["Pb", "2a", 0, 0, 0], ["Pb", "4e", 0, 0, 0.1857], ["Ti", "4e", 0, 0, 0.4034], ["O", "2b", 0, 0, 0.5], ["O", "4e", 0, 0, 0.3096], ["O", "8g", 0, 0.5, 0.0958]], "relaxed_in": "r²SCAN", "starting_structure": "a calculated one from the Alexandria database"}, "ground_state": {"method": "r²SCAN", "program": "dft", "energy_above_hull_meV_per_atom": 67, "band_gap_eV": 1.82, "band_gap_with_spin_orbit_eV": 1.8, "magnetic_order": "none"}, "notes_on_the_results": {"notes": ["With 2% less and more volume (steps of 0.02 in ln V), and the shape and atoms relaxed, the pressure changes by +3.11 and −2.64 GPa, which is a bulk modulus of 144 GPa. Each 1% of volume changes a by 0.29% and c by 0.42%.", "The r²SCAN gap changes by −53 meV when squeezed and by +51 meV when stretched, so dE/d ln V is 2.59 eV and dE/dP is −18.0 meV per GPa.", "The least direct gap changes by −40 meV when squeezed and by +41 meV when stretched, so its dE/d ln V is 2.02 eV and its dE/dP is −14.1 meV per GPa.", "A small strain leads to a lower energy, so the structure may be unstable, and these results are for it with its symmetry kept."]}, "run_times": {"this_property": ["r²SCAN relaxation in a fixed cell, 5 runs (12 atoms, 256 k-points): from 8 s (4 steps) to 12 s (5 steps) on 16 vCPUs (AMD EPYC), summing to 53 s.", "r²SCAN single point with band energies, 3 runs (12 atoms, 64 k-points, bands at 30 k-points): 9 to 11 s each on 4 vCPUs (AMD EPYC), summing to 30 s.", "Together these used 16 vCPU-minutes."]}}